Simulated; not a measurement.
{"formula": "Ag7CuF12", "space_group": "R-3", "property": "lattice thermal conductivity", "of": {"temperature_K": 300}, "method": {"name": "harmonic phonons by finite displacements in r²SCAN", "program": "Our DFT code for the forces and phonopy 4.13 for the interpolation, with our own scripts for the force constants and sums", "known_error": "In our tests of r²SCAN, 11 of 136 crystals with a measured structure had an imaginary mode, and in 7 crystals whose lowest mode was at 20i to 73i cm⁻¹, VASP's lay within 9 cm⁻¹ of it."}, "notes": ["The electrons are smeared by 0.15 eV, which weakens any anomaly that comes from the Fermi surface.", "The k-points can move a metal's low modes far: in our tests a denser mesh raised one by half in one metal, and made a large imaginary one real in another.", "The spectrum is that of this magnetic state, and weak moments that the real metal lacks could hide an instability.", "Wavevectors q are in the reciprocal axes of the conventional cell.", "The remaining notes are on the crystal's structure and ground state.", "Without a U, r²SCAN can turn an insulating oxide or halide with moments into a metal.", "r²SCAN can give a metal moments that are too large, or that the real one lacks, and can choose the wrong order."], "caution": "Some of these results are doubtful; see the notes after them.", "values": {"conductivity_W_per_m_K": null}, "structure": {"cell": {"a": 12.592, "c": 6.234}, "sites": [["Ag", "3a", 0, 0, 0], ["Ag", "18f", 0.025, 0.4426, 0.1819], ["Cu", "3b", 0, 0, 0.5], ["F", "18f", 0.0167, 0.4259, 0.687], ["F", "18f", 0.0449, 0.9045, 0.3213]], "relaxed_in": "r²SCAN", "starting_structure": "a calculated one from the Alexandria database"}, "ground_state": {"method": "r²SCAN", "program": "our DFT code", "energy_above_hull_meV_per_atom": 73, "magnetic_order": "ferromagnetic"}, "notes_on_the_results": {"notes": ["No conductivity was calculated, since the Boltzmann equation needs every phonon to be real.", "There are imaginary modes at 3 of the 4 wavevectors that were calculated. The lowest calculated mode is 22i cm⁻¹ at q = (1/2, 0, 1/2). It has 78% of its kinetic energy on Ag and 18% on F. Ag moves furthest. So in r²SCAN the crystal would distort at 0 K, but that functional can invent such a mode in a magnetic metal. In our test it gave a stable ferromagnet (hcp Co) a mode of about 250i cm⁻¹ in two codes, where PBEsol has a real one at 266 cm⁻¹.", "The remaining notes are on the crystal's structure and ground state.", "The Cu ions lie on a symmetry axis and, by a rough count from the net moment, may have their d level partly filled. Uniform strains that split it led to no clearly lower state, but no run started from a Jahn–Teller distortion that alternates from ion to ion. So r²SCAN could have missed a gap that needs such a distortion, or an order of the orbitals or charges."]}, "run_times": {"this_property": ["Our DFT code, r²SCAN single point, 192 runs (spin-polarised): from 43 s (20 atoms, 6×6×6 k-mesh) to 15 min (40 atoms, 160 k-points) on 16 vCPUs, summing to 20 h.", "phonopy, phonon spectrum and thermal properties from given force constants (20 atoms): 4 s on 4 vCPUs (AMD EPYC).", "phonopy, phonon density of states from given force constants (20 atoms): 3 s on 4 vCPUs (AMD EPYC).", "Together these used 319 vCPU-hours."]}}